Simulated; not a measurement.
{"formula": "KAl2(PO4)2(OH)·4H2O", "space_group": "Pba2", "property": "orbital make-up of the electronic states", "method": {"name": "r²SCAN+rVV10, with Löwdin's projections of the states", "program": "our DFT code", "known_error": "In our tests on 61 crystals, our DFT code and VASP agreed within 0.05 eV on a centre and 1 point on a share nine times in ten, but another choice of orbitals often changes a share by 10 to 60% of itself, and typically moves a centre by 0.1 eV, or by 0.3 for an early metal's d and 0.7 for a metal's p."}, "notes": ["Our DFT code projects the states on free atoms' orbitals, made orthogonal by Löwdin's method, and our own script averages over energy, so counts and shares are approximate.", "A shell's centre is the mean energy of the middle 80% of its filled states, over all its element's atoms, and its marks are the means around their 10% and 90% points. Its count includes its share of the bonds, so a formally empty shell has one too.", "What a shell has below the lowest energy that is counted, as in the 2s bands of N, O and F, is left out, so its count can be short.", "Energies are from the valence-band top, and states are counted down to −12 eV, or −17 for K 3p. A shell may have gaps between its marks, so its centre is a mean and needn't be a level. Weight in a distant band can pull a mark far out, and the centre too.", "The shares of the highest filled and the lowest empty state are means over any states that are degenerate with them. Those within 0.3 eV can differ, since a flatter band nearby can outweigh that state.", "The remaining notes are on the crystal's structure and ground state.", "The gap in r²SCAN+rVV10 is typically 20 to 30% too narrow, by our tests."], "caution": "Some of these results are doubtful; see the notes after them.", "structure": {"cell": {"a": 9.239, "b": 9.784, "c": 5.455}, "sites": [["K", "2a", 0, 0, -0.0121], ["Al", "4c", 0.143, 0.3916, 0.0412], ["H", "2b", 0, 0.5, 0.3631], ["H", "4c", 0.0153, 0.7354, 0.3512], ["H", "4c", 0.1501, 0.2217, 0.3891], ["H", "4c", 0.2091, 0.8759, 0.4342], ["H", "4c", 0.2381, 0.5325, 0.4114], ["P", "4c", 0.1466, 0.6744, 0.7867], ["O", "2b", 0, 0.5, 0.1868], ["O", "4c", 0.0195, 0.3294, 0.8025], ["O", "4c", 0.0753, 0.2425, 0.2644], ["O", "4c", 0.1854, 0.7045, 0.5169], ["O", "4c", 0.2141, 0.5361, 0.8564], ["O", "4c", 0.202, 0.7867, 0.9573], ["O", "4c", 0.2288, 0.9519, 0.3199]], "relaxed_in": "r²SCAN+rVV10", "starting_structure": "a calculated one from the Materials Project"}, "values": {"filled_shells": {"K 3p": {"electrons_per_atom": 6.0, "centre_eV": -10.81, "lower_mark_eV": -10.9, "upper_mark_eV": -10.8}, "Al 3p": {"electrons_per_atom": 0.7, "centre_eV": -4.97, "lower_mark_eV": -7.4, "upper_mark_eV": -2.3}, "H 1s": {"electrons_per_atom": 0.4, "centre_eV": -7.04, "lower_mark_eV": -8.5, "upper_mark_eV": -4.1}, "P 3p": {"electrons_per_atom": 1.1, "centre_eV": -4.78, "lower_mark_eV": -6.6, "upper_mark_eV": -2.6}, "O 2p": {"electrons_per_atom": 5.1, "centre_eV": -3.1, "lower_mark_eV": -7.3, "upper_mark_eV": -0.5}}, "shares_within_0.3_eV_of_the_valence_band_top_percent": {"O 2p": 98, "the rest": 2}, "shares_within_0.3_eV_of_the_conduction_band_bottom_percent": {"H 1s": 18, "O 2p": 3, "Al 3p": 1, "the rest": 78}, "shares_of_the_highest_filled_state_percent": {"O 2p": 99, "the rest": 1}, "shares_of_the_lowest_empty_state_percent": {"H 1s": 18, "O 2p": 1, "the rest": 80}}, "ground_state": {"method": "r²SCAN+rVV10", "program": "our DFT code", "energy_above_hull_meV_per_atom": 0, "magnetic_order": "none"}, "notes_on_the_results": {"notes": ["The highest energy at which K 3p holds most of the states is −10.77 eV, and the next band begins 2.00 eV above that.", "The rest of the states lies in shells that aren't named, such as most elements' outer s, or in no orbital, as between the atoms. At the conduction-band bottom it is so large that the named shells are a poor description. Most metals' empty p shells aren't projected on, so their neighbours' counts and shares take in part of that weight."]}, "run_times": {"this_property": ["Our DFT code, r²SCAN+rVV10 single point with density of states (54 atoms, 45 k-points, 360-point k-mesh for the density of states): 1.9 min on 16 vCPUs (AMD EPYC)."]}}